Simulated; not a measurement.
{"formula": "LaRhIrAl5", "space_group": "Imm2", "property": "optical response and colour of a metal", "method": {"name": "r²SCAN", "program": "dft", "known_error": "In our tests on 21 metals, its reflectance near 633 nm missed the measured one by 4 percentage points in the median, but by 19 to 28 in copper, TiN and AuAl₂, and in an earlier test by 38 in VN."}, "notes": ["The spectrum is that of independent particles, without local fields or spin–orbit coupling. The free electrons' damping isn't calculated, but taken as 0.1 eV. The transitions between bands are smeared by 0.1 eV, and their lifetimes, which would smooth peaks and dips, are left out.", "A reflectance is a flat surface's at normal incidence, and the colour is that of its mirror reflection in daylight. They and ε are means over polarisations. The film is free-standing and has that mean ε, and the sunlight is AM1.5G. The sphere is far smaller than the wavelength, and a value for a range is a mean over photon energy.", "r²SCAN misplaces the f levels of La, so the transitions from or to them are unreliable.", "The lowest plasmon is taken as the first energy at which ε₁ rises through zero with an ε₂ under 2, or under 5 if that zero is sharp. The strongest peak of energy loss can lie far higher. Over 8 eV ε₁ often grazes zero, so the plasmon can be many eV wide, and another zero could have counted. Its energy hasn't been tested against measurement."], "structure": {"cell": {"a": 4.095, "b": 7.256, "c": 9.908}, "sites": [["La", "2a", 0, 0, 0], ["Rh", "2b", 0, 0.5, 0.237], ["Ir", "2b", 0, 0.5, 0.7603], ["Al", "2b", 0, 0.5, 0.0001], ["Al", "4d", 0, 0.1882, 0.3383], ["Al", "4d", 0, 0.1877, 0.6573]], "relaxed_in": "r²SCAN", "starting_structure": "a calculated one from the Open Quantum Materials Database"}, "values": {"unscreened_plasma_energy_of_free_electrons_eV": 4.77, "least_unscreened_plasma_energy_over_polarisations_eV": 3.69, "polarisation_of_plasmon_and_onset": "along a", "lowest_plasmon_eV": 15.25, "interband_onset_eV": null, "reflectance_percent": {"450 nm": 50, "550 nm": 51, "633 nm": 55, "650 nm": 56}, "permittivity_at_633_nm": {"ε1": -4.0, "ε2": 15}, "interband_ε2": {"0.5 eV": 47, "0.75 eV": 39, "1 eV": 35, "1.25 eV": 30, "1.5 eV": 21, "2 eV": 15, "3 eV": 10, "5 eV": 8.2}, "plasmonic_quality_−ε1/ε2_at_633_nm": 0.26, "colour_CIELAB": {"L*": 77, "a*": 0, "b*": 2, "C*": 2}, "sunlight_absorbed_by_an_opaque_piece_percent": 39, "daylight_through_a_10_nm_film_percent": 29, "width_of_hyperbolic_range_eV": 0.0, "absorption_of_a_small_sphere_in_water_um2_per_um3": {"400 to 700 nm": 20, "700 to 1350 nm": 5.5}, "mean_interband_ε2_from_800_to_2500_nm": 34}, "ground_state": {"method": "r²SCAN", "program": "dft", "energy_above_hull_meV_per_atom": 59, "magnetic_order": "none"}, "notes_on_the_results": {"notes": ["The free electrons' plasma energy is 4.77 eV (5.5 along a, 3.7 along b and 5.0 along c). The plasmon is given for light polarised along a, where the crystal conducts best. That polarisation's ε₁ first rises through zero at 3.96 eV, but with an ε₂ of 8.1 that is too damped to count as a plasmon. The lowest zero that is sharp, or has little loss, is the plasmon at 15.25 eV.", "For light polarised along a, the ε₂ of the transitions between bands is already over 1 at 0.3 eV, the lowest energy that is looked at, so no onset is given. A clear window, in which it stays under 1 just above the plasmon, is looked for only where the plasmon lies under 5 eV.", "At 633 nm, depending on the polarisation, it reflects 54% along a, 56% along b and 55% along c, a contrast of 2 points.", "The absorption of a small sphere of it in water has no strong, clear peak between 0.5 and 5 eV, but rises to 61 μm² per μm³ by 5 eV. The sphere's plasmon needs ε₁ near −3.5 and a small ε₂.", "From 3.28 eV to 4.90 eV, ε₁ is negative for one polarisation and positive for another, and that is the widest of several such stretches. But to count as hyperbolic it has to be larger in size than ε₂ in both, and no such range is 0.05 eV wide. Within that stretch it comes nearest at 4.55 eV, where ε is 0.29 + 8.4i along a, −1.7 + 9.0i along b and 1.9 + 10i along c."]}, "run_times": {"this_property": ["r²SCAN single point with independent-particle optics (8 atoms, 432 k-points, 216-point k-mesh for the optics, 98 bands, k·p interpolation between the k-points): 93 s on 4 vCPUs (Intel Xeon)."]}}